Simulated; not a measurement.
{"formula": "Sb3O4Cl", "space_group": "P2/c", "property": "effective masses", "method": {"name": "r²SCAN without spin–orbit coupling or phonons, as the bare bands' conductivity masses, averaged over each edge's carriers at 300 K", "program": "The DFT code and BoltzTraP2 26.3.1", "known_error": "We have no test on bands as narrow as its holes', whose masses depend strongly on the functional, and whose real carriers often hop as small polarons, while in our tests the electrons' masses of 12 semiconductors were 8% off HSE06's."}, "notes": ["A carrier's mass is the harmonic mean over directions.", "The distance to the next band is the least at one k-point, among the states within 0.1 eV of the edge.", "Spin–orbit coupling on its heavy atoms can change the masses markedly.", "Coordinates of k are in the reciprocal axes of the conventional cell.", "The remaining notes are on the crystal's structure and ground state.", "The gap in r²SCAN is typically 20 to 30% too narrow, by our tests."], "values": {"electron_mass_mₑ": 1.0, "electron_masses_by_direction_mₑ": {"at 17° from c": 0.81, "at 17° from the normal to the bc plane": 1.1, "along b": 1.2}, "electron_density_of_states_mass_mₑ": 1.6, "effective_density_of_conduction_states_at_300_K_per_cm3": 5e+19, "conduction_bottom_at": "near k = (0.16, 0, −0.15)", "distance_to_the_next_conduction_band_eV": 0.03, "hole_mass_mₑ": 3.4, "hole_masses_by_direction_mₑ": {"along b": 2.8, "at 6° from a": 2.9, "at 6° from the normal to the ab plane": 5.6}, "hole_density_of_states_mass_mₑ": 5.0, "effective_density_of_valence_states_at_300_K_per_cm3": 2.8e+20, "valence_top_at": "zone-boundary point k = (0.5, 0.5, 0)", "distance_to_the_next_valence_band_eV": 0.0}, "structure": {"cell": {"a": 9.817, "b": 5.32, "c": 5.643, "beta": 95.22}, "sites": [["Sb", "2e", 0, 0.1796, 0.25], ["Sb", "4g", 0.2931, 0.2939, 0.6995], ["O", "4g", 0.1162, 0.0847, 0.6032], ["O", "4g", 0.2099, 0.4736, 0.9544], ["Cl", "2f", 0.5, 0.2979, 0.25]], "relaxed_in": "r²SCAN", "starting_structure": "a calculated one from the Materials Project"}, "ground_state": {"method": "r²SCAN", "program": "dft", "energy_above_hull_meV_per_atom": 4, "magnetic_order": "none"}, "run_times": {"this_property": ["r²SCAN single point with band energies, 6 runs (16 atoms, 36 k-points): from 9 s (bands at 65 k-points) to 24 s (bands at 320 k-points) on 16 vCPUs (AMD EPYC), summing to 85 s.", "r²SCAN single point with band energies (16 atoms, 36 k-points, bands at 1 k-point): 8 s on 4 vCPUs (AMD EPYC).", "BoltzTraP2, band interpolation and Boltzmann transport (16 atoms, 5 bands, 651 irreducible k-points): 26 s on 4 vCPUs (AMD EPYC).", "Together these used 25 vCPU-minutes."]}}